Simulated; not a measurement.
{"formula": "SbP5O14", "space_group": "Pnma", "property": "point defect", "of": {"defect": "Cl on O's site", "site": ["O", "8d", 0.0059, 0.6305, 0.156]}, "method": {"name": "HSE06 supercell at one k-point, with the atoms held where r²SCAN left them after a search in PBEsol, and corrected for its size", "program": "VASP 6.6.1, with our DFT code for the band gap and the permittivities, and pydefect 0.10.1 for the correction"}, "notes": ["The remaining notes are on the crystal's structure and ground state.", "The gap in r²SCAN is typically 20 to 30% too narrow, by our tests.", "With spin–orbit coupling a gap in r²SCAN is usually too narrow, so it needn't be nearer the real one than the gap without."], "caution": "Some of these results are doubtful; see the notes after them.", "values": {"host_band_gap_eV": 6.32, "stable_charges": [1, -1], "transition_levels": [{"charges": "+1/-1", "above_valence_band_eV": 3.35, "below_conduction_band_eV": 2.98}]}, "structure": {"cell": {"a": 8.739, "b": 12.884, "c": 9.117}, "sites": [["Sb", "4c", 0.0207, 0.25, 0.083], ["P", "4c", 0.435, 0.25, 0.0056], ["P", "8d", 0.0029, 0.582, 0.2999], ["P", "8d", 0.248, 0.5652, 0.7721], ["O", "4c", 0.2768, 0.25, 0.9492], ["O", "4c", 0.4707, 0.25, 0.165], ["O", "8d", 0.0059, 0.6305, 0.156], ["O", "8d", 0.0296, 0.1536, 0.5641], ["O", "8d", 0.1248, 0.5026, 0.6755], ["O", "8d", 0.1511, 0.1161, 0.1617], ["O", "8d", 0.1559, 0.526, 0.3491], ["O", "8d", 0.1737, 0.6259, 0.8893]], "relaxed_in": "r²SCAN", "starting_structure": "a guess, made by putting other elements into another crystal's structure, and relaxing or resizing it with learned potentials"}, "ground_state": {"method": "r²SCAN", "program": "our DFT code", "energy_above_hull_meV_per_atom": 0, "magnetic_order": "none"}, "notes_on_the_results": {"notes": ["Charges from +1 to −1 were calculated, in a supercell of 80 atoms whose images lie 8.7 Å apart. There, at one mean-value k-point, away from Γ, VASP relaxed 13 defect structures with PBEsol, and then, with r²SCAN, the best at each charge that the defect held. A relaxation stops, often at its first step in the second functional, once it is predicted to gain under 4 meV more in the first or 8 meV in the second, and that gain is counted. One that runs out of steps may have up to 50 meV left. The size correction (after Kumagai and Oba) uses a static permittivity of 11 to 21 by axis. Of three sites it is on the one that is lowest at a charge of +1, by 0.07 and 1.56 eV in PBEsol. Its other charges were started only there, and on another site its levels may differ. Of the eight sites that O has, only three were calculated.", "VASP then ran HSE06 on three of the defect's structures and on the perfect cell, with the atoms held. Those are the states that were stable in r²SCAN or might become so, and the hybrid hasn't tested any other charge. The valence-band top is the perfect cell's highest level, moved by r²SCAN's step from its k-point to the true top, and the gap of 6.3 eV is HSE06's by our DFT code. These values leave out spin–orbit coupling, which narrows the ground state's gap by 0.14 eV.", "As the Fermi level rises through the gap, the defect's charge goes from +1 to −1. (+1/−1) lies 3.35 eV above the valence-band top and 2.98 eV below the conduction-band bottom. It takes more than one electron at once (negative U), and there the charge 0 lies 0.71 eV higher.", "Counting from the valence-band top, the study from r²SCAN's energies, in the same gap, has (+1/−1) at 3.26 eV.", "At a charge of +1, it has 1 P at 1.91 Å, where O had 1 P at 1.45 Å, and lies 0.4 Å off the site. At a charge of −1, it has 1 Sb at 2.68 Å, 2 P at 2.82 to 3.19 Å and 8 O at 2.87 to 3.22 Å, where O had 1 P at 1.45 Å, 2 O at 2.57 to 2.84 Å and 1 Sb at 2.68 Å, and lies 2.0 Å off the site.", "At a charge of −1 it has moved so far that it is really an interstitial beside a vacancy. Only the nearest neighbours are listed, so longer bonds may be left out.", "HSE06 often makes so wide a gap too narrow, by a few tenths of an eV or, in the widest, by over 2 eV, so levels may lie further from one edge or both than is given, and one just inside the true gap may be missed.", "The remaining notes are on the crystal's structure and ground state.", "The ground state's band edges weren't searched for again with spin–orbit coupling, so its gap with that may be too wide."], "on_the_method": {"known_error": "Twenty donors' levels were 0.13 eV from measured ones on average, but the eight deeper than 0.1 eV were 0.3 off and the worst 1.2."}}, "run_times": {"this_property": ["Our DFT code, r²SCAN single point (80 atoms, 12 k-points): 10 s on 16 vCPUs (AMD EPYC).", "Our DFT code, HSE06 single point with band energies (80 atoms, 4 k-points, bands at 2 k-points): 5.6 min on 32 vCPUs (Intel Xeon).", "Our DFT code, r²SCAN single point with band energies (80 atoms, 24 k-points, bands at 4 k-points): 55 s on 16 vCPUs (Intel Xeon).", "Our DFT code, r²SCAN DFPT Γ-point phonons, permittivity and Born charges with their ground state (80 atoms, 12 k-points, further k-points of its own for the field's response): 4.3 min on 16 vCPUs (AMD EPYC).", "pydefect, finite-size charge corrections, 14 runs: 2 to 4 s each on 4 vCPUs, summing to 42 s.", "Its runs, timed or not, include those on the perfect crystal, and the semilocal search for the defect's structures."]}}